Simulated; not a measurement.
{"formula": "Zn3Mn3(AsO4)4", "space_group": "P2_1/c", "property": "Bader charges", "method": {"name": "r²SCAN+U (U = 1.7 eV on Mn), with Bader's analysis of the density", "program": "our DFT code", "known_error": "In our tests on over 100 crystals, our DFT code's and VASP's mean charges of an element differed by 0.01 e in the median, and by about 0.3 e at most, in perchlorates, where our DFT code's match a calculation with all the electrons."}, "notes": ["Sites are numbered by element in the order of the structure's list, and are given only where an element's atoms differ by 0.05 e or more.", "A Bader charge is not an oxidation state: in a salt it's usually smaller, and in an alloy it also counts how the atoms share the space.", "Our own script averages the atoms' charges, and gives any maximum of the density on a bond between two like atoms of a non-metal or metalloid to those atoms.", "The remaining notes are on the crystal's structure and ground state.", "In our tests on oxides of divalent Mn or Ni, the gap in r²SCAN with a U was mostly too narrow, by up to 1.8 eV.", "r²SCAN+U can choose the wrong magnetic order, or give one to a crystal that really has none."], "values": {"mean_charges_e": {"Zn": 1.42, "Mn": 1.57, "As": 2.83, "O": -1.27}, "charges_of_unlike_sites_e": {"O1": -1.26, "O2": -1.22, "O3": -1.29, "O4": -1.28, "O5": -1.28, "O6": -1.2, "O7": -1.32, "O8": -1.28}, "mean_basin_volumes_Å3": {"Zn": 10.0, "Mn": 11.1, "As": 7.9, "O": 14.9}}, "structure": {"cell": {"a": 8.439, "b": 5.286, "c": 15.87, "beta": 109.5}, "sites": [["Zn", "2a", 0, 0, 0], ["Zn", "4e", 0.2867, 0.0887, 0.2774], ["Mn", "2d", 0.5, 0, 0.5], ["Mn", "4e", 0.2118, 0.5317, 0.3775], ["As", "4e", 0.0323, -0.0017, 0.6437], ["As", "4e", 0.4149, 0.5201, 0.6084], ["O", "4e", 0.0089, 0.6838, 0.6224], ["O", "4e", 0.0822, 0.1807, 0.5713], ["O", "4e", 0.1579, 0.5862, 0.8462], ["O", "4e", 0.1787, 0.0686, 0.745], ["O", "4e", 0.2532, 0.5935, 0.5151], ["O", "4e", 0.3831, 0.5845, 0.7037], ["O", "4e", 0.4266, 0.2291, 0.8943], ["O", "4e", 0.4942, 0.7416, 0.8985]], "relaxed_in": "r²SCAN+U (U = 1.7 eV on Mn)", "starting_structure": "a calculated one from the Materials Project"}, "ground_state": {"method": "r²SCAN+U", "program": "our DFT code", "energy_above_hull_meV_per_atom": 37, "magnetic_order": "antiferromagnetic"}, "run_times": {"this_property": ["Our DFT code, r²SCAN+U single point with Bader charges (104 atoms, 36 k-points, spin-polarised): 15 min on 32 vCPUs (Intel Xeon)."]}}